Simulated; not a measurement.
{"formula": "CaRh6Si3As", "space_group": "P-6m2", "property": "plasma frequency and Fermi velocity", "method": {"name": "r²SCAN", "program": "The DFT code and BoltzTraP2 26.3.1", "known_error": "In our tests on 28 metals, its plasma frequencies missed the measured ones by 13% in the median and were mostly too high, most of all in the magnets Fe and FeSn, at 1.7 and 2.6 times the measured."}, "notes": ["BoltzTraP2 interpolated the bands from 126 irreducible k-points. The sums over the Fermi surface are at 300 K, without spin–orbit coupling. The plasma frequency is Drude's, unscreened. All electrons are taken to have one mean free path λ, which isn't calculated. Correlations that make electrons heavier are left out."], "values": {"plasma_frequency_eV": 3.29, "rms_fermi_velocity_1e5_m_per_s": 4.31, "resistivity_times_mean_free_path_1e-16_ohm_m2": 20.1, "lowest_plasma_frequency_eV": 3.18, "highest_plasma_frequency_eV": 3.35, "resistivity_times_mean_free_path_along_best_axis_1e-16_ohm_m2": 19.7, "resistivity_times_mean_free_path_along_worst_axis_1e-16_ohm_m2": 21.0}, "structure": {"cell": {"a": 7.029, "c": 3.78}, "sites": [["Ca", "1a", 0, 0, 0], ["Rh", "3j", 0.5345, 0.4655, 0], ["Rh", "3k", 0.1958, 0.8042, 0.5], ["Si", "3k", 0.8002, 0.1998, 0.5], ["As", "1c", "1/3", "2/3", 0]], "relaxed_in": "r²SCAN", "starting_structure": "a calculated one, made by putting other elements into a structure from the Materials Project or the Crystallography Open Database and relaxing it with the learned potential PET-OMat"}, "ground_state": {"method": "r²SCAN", "program": "dft", "energy_above_hull_meV_per_atom": 57, "magnetic_order": "none"}, "notes_on_the_results": {"notes": ["The plasma frequency is 3.35 eV in the ab plane and 3.18 along c, with a root mean square of 3.29. On their own k-mesh, these sums have 0.33 states per eV and atom at the Fermi level.", "The resistivity times λ is 19.7 × 10⁻¹⁶ Ω m² in the ab plane and 21.0 along c, with a harmonic mean of 20.1."]}, "run_times": {"this_property": ["r²SCAN single point with band energies (11 atoms, 396 k-points, bands at 56 k-points): 26 s on 4 vCPUs (AMD EPYC).", "r²SCAN single point with band energies, 2 runs (11 atoms, 396 k-points): 14 s (bands at 126 k-points) and 25 s (bands at 320 k-points) on 16 vCPUs (AMD EPYC).", "BoltzTraP2, band interpolation and Boltzmann transport, 2 runs (11 atoms, 6 bands): 3 s (56 irreducible k-points) and 3 s (126 irreducible k-points) on 4 vCPUs (AMD EPYC).", "Together these used 13 vCPU-minutes."]}}